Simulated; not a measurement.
{"formula": "CaPd2P", "space_group": "Cmcm", "property": "electric field gradients and quadrupole couplings", "method": {"name": "r²SCAN", "program": "dft", "known_error": "In our tests on 74 crystals, 83 quadrupole couplings of various elements lay typically 10% from the measured ones, and within 25% four times in five, though small ones can be far off."}, "notes": ["The gradients are for atoms at rest. Vzz is the tensor's principal value of largest size. A coupling is the size of eQVzz/h, for the isotope's tabulated quadrupole moment Q (Stone, IAEA, INDC(NDS)-0833, 2021)."], "caution": "Some of these results are doubtful; see the notes after them.", "structure": {"cell": {"a": 4.054, "b": 9.962, "c": 6.975}, "sites": [["Ca", "4c", 0, 0.0548, 0.25], ["Pd", "8f", 0, 0.3433, 0.0543], ["P", "4c", 0, 0.7699, 0.25]], "relaxed_in": "r²SCAN", "starting_structure": "a calculated one from the Alexandria database"}, "values": {"sites": {"Ca": {"Vzz_1e21_V_per_m2": 2.52, "asymmetry": 0.14, "Vzz_axis": "along c", "isotope": "43Ca", "quadrupole_coupling_size_MHz": 2.49, "highest_NQR_line_MHz": 0.532}, "Pd": {"Vzz_1e21_V_per_m2": null}, "P": {"Vzz_1e21_V_per_m2": -2.61, "asymmetry": 0.46}}}, "ground_state": {"method": "r²SCAN", "program": "dft", "energy_above_hull_meV_per_atom": 106, "magnetic_order": "none"}, "notes_on_the_results": {"notes": ["In 10²¹ V/m², Vzz comes out as +2.94 (asymmetry 0.51) at Pd. That isn't given as a value, since it's what is left of large parts that cancel, on which our codes have disagreed.", "At P, a coarser mesh of k-points may change the gradient by up to a quarter, or by 0.04 × 10²¹ V/m² where it is small."]}, "run_times": {"this_property": ["r²SCAN single point with electric field gradients, 2 runs (8 atoms): 10 s (1,344 k-points) and 11 s (2,880 k-points) on 16 vCPUs."]}}